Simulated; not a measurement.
{"formula": "Ba3ZrV2O9", "space_group": "C2", "property": "altermagnetism and spin splitting", "method": {"name": "r²SCAN+U (U = 1 eV on V)", "program": "dft", "known_error": "Its classing of a given order agreed with a second analysis for all 137 antiferromagnets in our tests, so it is as sure as the calculated order and structure."}, "notes": ["These values belong to the calculated collinear order, which may well not be the real one, and another order would have others.", "In the calculated order, spins are parallel out to 4.01 Å, and opposed in all of the V–V pairs at 4.05 Å and in 1/3 at 5.70 Å. The real crystal's pattern can be another.", "The remaining notes are on the crystal's structure and ground state.", "r²SCAN+U can choose the wrong magnetic order, or give one to a crystal that really has none.", "A U can give moments to a compound with one d electron that really has none, as it does the metal SrVO₃, and VO₂, whose ions really pair.", "With a U, an order of the d orbitals can distort a crystal far more than it really does."], "caution": "The crystal's structure or ground state is in some doubt; see the notes after the results.", "values": {"is_altermagnet": false, "largest_spin_moment_within_a_sphere_μB": 0.75, "best_other_order_less_best_altermagnet_meV_per_magnetic_atom": -17}, "structure": {"cell": {"a": 9.952, "b": 5.704, "c": 7.016, "beta": 90.56}, "sites": [["Ba", "2a", 0, 0, 0], ["Ba", "4c", 0.1667, 0.4995, 0.3278], ["Zr", "2b", 0, 0.9982, 0.5], ["V", "4c", 0.1635, 0.4904, 0.8353], ["O", "2a", 0, 0.507, 0], ["O", "4c", 0.0841, 0.2593, 0.6739], ["O", "4c", 0.089, 0.7409, 0.6792], ["O", "4c", 0.1715, 0, 0.3305], ["O", "4c", 0.2459, 0.2852, 0.9919]], "relaxed_in": "r²SCAN+U (U = 1 eV on V)", "starting_structure": "a calculated one from the Alexandria database"}, "ground_state": {"method": "r²SCAN+U", "program": "dft", "energy_above_hull_meV_per_atom": 45, "magnetic_order": "antiferromagnetic"}, "notes_on_the_results": {"notes": ["It isn't an altermagnet, since a translation takes one spin's atoms to the other's, which makes the two spins' bands the same at every k-point. Of the orders that were searched, the best altermagnet lies 17 meV per V higher. That compares the best order of each sort on the structure and k-points of the search's rougher runs, and so leaves out what each gains by relaxing.", "The remaining notes are on the crystal's structure and ground state.", "The crystal's relaxation began in space group P-3m1 with 15 atoms in the primitive cell, and didn't keep that symmetry.", "The lowest calculated mixture of competing phases rests on the fitted energy of V, with which that metal's compounds are usually off by 0.1 eV for each of its atoms, and seldom by over 0.3. Alloys and other metal-rich compounds of V are left out in r²SCAN+U, and one of them might lower the mixture."]}}